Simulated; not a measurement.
{"what": "Modifying a surface, as before an etch: added F, on bare Ag(100)", "coverage": "8 F atoms in the cell, which is 6.0 per nm², or 1/2 for each (1×1) cell of the unreconstructed face", "series": "The coverage changes, through 1, 4, 8, 12, 16, 24 and 32 in the cell.", "method": "Plane-wave PAW DFT in our DFT code, with a smooth cutoff centred on 570 eV, a Γ-centred 3×3 mesh, a dipole correction, and Gaussian smearing of 0.2 eV, extrapolated to zero. Slabs and gases were relaxed in r²SCAN+rVV10. RPBE and rev-vdW-DF2 are single points on the r²SCAN+rVV10 structures and lattice, and of those only rev-vdW-DF2 has dispersion. The cell keeps the untreated lattice, so a modified layer can be strained. Energies have no zero-point, thermal or spin–orbit terms, and none is a barrier. Each slab's energy had a search for lower electronic states, spin-polarised ones included. Each gas is the lowest of a few shapes, in each functional's own lowest spin, which needn't be the measured ground state.", "starting_surface": "Ag₈₀, over 132.9 Å². The slab was cut from the bulk crystal, with 5 atomic layers. The lowest 2 are held at the bulk's places.", "search": "Basin hopping with short anneals, on the learned potentials PET-MAD-XS and PET-MAD-S (1.6), which have no spin, tried 16,655 structures, with the added atoms on the surface, in its bonds and beneath it. The lowest structures with other added elements were also tried here, first on a learned potential. The surface's own atoms could move, but none was added or lost. A structure didn't count if a molecule had come off, if two like added atoms had bonded, if one lay among the held atoms, or if it stood over 6 Å above the starting top. DFT calculated 16 of them and relaxed 14, with PET-MAD-S choosing the optimiser's steps. DFT ranked them without spin, apart from the few that had a search for lower states. The lowest in this cell needn't be the real surface's form, nor one that it can reach.", "known_errors": "This kind's check against measurements passed for structures, and missed for energies and levels. In r²SCAN+rVV10, 25 bond lengths of adatoms on metals, Si and Ge were off by a mean 1.3% (0.03 Å), and the commonest site was right in all 30 layers, though for I on Ni(100) the lowest structure was a rebuilt one, and not the measured overlayer. It overbound H, O, Cl and I on metals by a mean 12% of the bond to the free atom (0.41 eV in 14 cases, against a mark of 8%), and by 28% in the four with a halogen. On those 14, rev-vdW-DF2 erred by 12% and RPBE by 5%. They take the lowest calculated coverage, which can be below the measured one. In r²SCAN+rVV10, eight changes of a work function, ionisation energy or electron affinity were off by a mean 38% (0.51 eV, against a mark of 25%), and 11 of 12 measured signs were right. The largest error was 87% (2.6 eV), for O on diamond, where the search found a rebuilt layer that the real surface needn't have. Against nine measured enthalpies of reactions among main-group gases, the bare electronic energies were off by a mean 2% (0.16 eV) in r²SCAN+rVV10, 8% in RPBE, 5% in rev-vdW-DF2 and 2% in HSE06. Against four of tungsten's fluorides, which also lack spin–orbit coupling, r²SCAN+rVV10 overbound by a mean 7% (0.9 eV). Removal energies haven't been checked against measurements, and aren't etch rates. They can jump by several eV between coverages, with how well the hole heals. Of about 1,600 whose remaining atoms another calculation also reached, a fifth were over 10% lower with the rest in its lowest known form. RPBE's removal energies can be far below the others'. In one test each on Si, TiN and HfO₂, relaxing the slabs in RPBE at its own volume raised them by 1, 5 and 19% (up to 0.65 eV), which closed under a fifth of that difference. A second search, twice as hard and from another seed, ended over 0.05 eV a cell above or below the first in 3 of 78 plain overlayers, and in 33 of 76 rebuilt layers. Those 33 differed by a median 3% of the mean reaction energy (0.04 eV), and four by over 10%. On the same structures and one k-point, VASP differed from our DFT code by a mean 0.7% in both 173 reaction energies (0.01 eV) and 100 removal energies (0.03 eV).", "lowest_structure_in_r²SCAN+rVV10": "The added atoms lie on the surface, and break none of its back bonds.", "reaction_energies_eV (negative is downhill)": [{"reaction": "1/2 F₂(g) → F(surface)", "mean_from_the_starting_surface": {"r²SCAN+rVV10": -2.99, "RPBE": -2.28, "rev-vdW-DF2": -2.6}, "methods_on_its_sign": "they agree", "mean_from_4_to_8_in_the_cell": {"r²SCAN+rVV10": -2.92, "RPBE": -2.17, "rev-vdW-DF2": -2.52}}, {"reaction": "F(g) → F(surface)", "mean_from_the_starting_surface": {"r²SCAN+rVV10": -3.85, "RPBE": -3.26, "rev-vdW-DF2": -3.77}, "methods_on_its_sign": "they agree"}, {"reaction": "HF(g) → F(surface) + 1/2 H₂(g)", "mean_from_the_starting_surface": {"r²SCAN+rVV10": -0.17, "RPBE": 0.42, "rev-vdW-DF2": 0.11}, "methods_on_its_sign": "they disagree"}], "taking_off_an_atom": {"about": "The energy to take one atom of the surface into the gas, alone or with ligands from within 5 Å. PET-MAD-S ranked up to 12 unlike atoms that have enough within that reach, mostly with only their own and the nearest others, and DFT relaxed what the easiest of those left behind. That had no further search, so each value is an upper bound on its reaction's energy in this cell. A lone atom was taken from a modified site. Bonds and moves are net changes, since a like atom can drop into the hole. Only these products were tried.", "from_this_surface": [{"leaves_as": "Ag(g)", "its_unpaired_electrons_in_r²SCAN+rVV10": 1, "energy_eV": {"r²SCAN+rVV10": 3.6, "RPBE": 2.09, "rev-vdW-DF2": 3.08}, "methods_on_the_sign": "they agree", "bonds_cut": {"Ag–Ag": 8, "Ag–F": 2}, "atoms_tried": 2, "largest_move_of_the_rest_Å": 0.24}], "from_the_starting_surface": [{"leaves_as": "Ag(g)", "its_unpaired_electrons_in_r²SCAN+rVV10": 1, "energy_eV": {"r²SCAN+rVV10": 3.69, "RPBE": 2.36, "rev-vdW-DF2": 3.23}, "methods_on_the_sign": "they agree", "bonds_cut": {"Ag–Ag": 8}, "atoms_tried": 1, "largest_move_of_the_rest_Å": 0.04}]}, "the_modified_layer": {"about": "All in r²SCAN+rVV10, as means over each group. For the surface's own atoms, two numbers are the values before and after the modification. Bonds are judged by distance. A back bond joins two of the starting surface's atoms, other than H and terminal groups, and counts as broken once it's 25% longer or another atom has gone into it. ICOHP (more negative for a stronger covalent bond, and not a bond energy) and the bond order ICOBI come from our DFT code's own, still provisional projection, and compare only between bonds of the same elements. Bader's charges are left out where their basins are in doubt. Löwdin's depend on the projection, and show only trends.", "added_atoms": [{"atoms": "8 F, bonded to 4 Ag", "height_over_those_Å": 1.18, "Bader_charge_e": -0.71, "Löwdin_charge_e": -0.68, "F–Ag": {"length_Å": 2.372, "range_Å": [2.34, 2.41], "ICOHP_eV": -0.62, "ICOBI": 0.09}}], "lowest_and_highest_added_atom_over_the_starting_top_Å": [1.12, 1.25], "mean_distance_to_the_nearest_like_added_atom_Å": {"F": 3.22}, "the_surface's_atoms": [{"atoms": "16 Ag, bonded to 2 F of the added atoms", "rise_Å": 0.02, "Bader_charge_e": [-0.02, 0.32], "change_of_Löwdin_charge_e": 0.32, "back_bonds_an_atom": {"before": 8.0, "kept": 8.0}, "kept_back_bonds": {"to": "Ag", "length_Å": [2.87, 2.879], "ICOHP_eV": [-0.65, -0.57], "ICOBI": [0.105, 0.093]}}], "broken_back_bonds_in_the_cell": 0}, "levels_eV": {"work_function_before_and_after": {"r²SCAN+rVV10": [4.28, 5.97], "RPBE": [4.05, 5.71], "rev-vdW-DF2": [4.53, 6.17]}, "its_change": {"r²SCAN+rVV10": 1.69, "RPBE": 1.66, "rev-vdW-DF2": 1.65}}, "other_structures": {"others_that_r²SCAN+rVV10_relaxed_to_within_0.01_to_0.2_eV_a_cell": 9, "some_with_other_sites_or_bonds (which needn't be the next lowest)": [{"r²SCAN+rVV10_energy_above_this_one_eV_a_cell": 0.57, "added_atoms": "6 F bonded to 4 Ag; 2 F bonded to 3 Ag. Broken bonds of the surface's own: 8. New ones: 6."}]}, "structure": {"about": "Relaxed in r²SCAN+rVV10, in Cartesian Å, and without its 48 deepest atoms.", "cell": [[11.53, 0.0, 0.0], [0.0, 11.53, 0.0], [0.0, 0.0, 28.0]], "added": ["F 5.77 2.88 11.37", "F 5.77 8.64 11.37", "F 2.95 5.76 11.33", "F 8.58 5.76 11.33", "F 8.58 11.53 11.33", "F 2.95 11.53 11.33", "F 0.00 5.77 11.25", "F 11.53 11.53 11.25"], "others": ["Ag 10.07 4.27 10.17", "Ag 10.07 10.03 10.17", "Ag 1.46 1.49 10.17", "Ag 1.46 4.27 10.17", "Ag 1.46 10.04 10.17", "Ag 10.07 1.49 10.17", "Ag 10.07 7.26 10.17", "Ag 1.46 7.26 10.17", "Ag 7.20 7.21 10.11", "Ag 4.34 7.21 10.11", "Ag 7.19 1.45 10.11", "Ag 4.34 10.08 10.11", "Ag 7.19 4.32 10.11", "Ag 7.19 10.08 10.11", "Ag 4.33 1.45 10.11", "Ag 4.34 4.32 10.11", "Ag 11.53 2.88 8.18", "Ag 0.00 8.65 8.18", "Ag 8.67 2.88 8.13", "Ag 8.67 8.65 8.13", "Ag 2.86 8.65 8.13", "Ag 2.86 2.88 8.13", "Ag 8.64 11.53 8.10", "Ag 2.89 11.53 8.10", "Ag 8.64 5.76 8.10", "Ag 2.89 5.77 8.10", "Ag 11.53 11.53 8.10", "Ag 5.77 8.65 8.10", "Ag 0.00 5.76 8.10", "Ag 5.77 2.88 8.10", "Ag 5.76 0.00 8.09", "Ag 5.77 5.77 8.09"]}, "run_times": ["r²SCAN+rVV10 relaxation of the starting surface in our DFT code, with other functionals' single points (80 atoms): 1,541 s on 16 vCPUs (AMD EPYC).", "r²SCAN+rVV10 relaxations of a gas in our DFT code, with other functionals' single points, 5 runs (1 to 2 atoms): 29 to 1,851 s each on 8 vCPUs (AMD EPYC).", "relaxations with the treatment undone, on the learned potential PET-MAD-S (1.6): 21 s on 32 vCPUs (AMD EPYC 9755).", "r²SCAN+rVV10 relaxations of the surfaces that products leave behind, in our DFT code, with other functionals' single points, 2 runs (79 to 87 atoms): 835 to 2,176 s each on 32 vCPUs (AMD EPYC, AMD EPYC 9755).", "basin hopping on the learned potentials PET-MAD-XS and PET-MAD-S (1.6), 2 runs (88 atoms): 1,184 to 1,297 s each on 16 vCPUs (AMD EPYC).", "r²SCAN+rVV10 relaxations of a coverage's candidates in our DFT code, with other functionals' single points (88 atoms): 4,250 s on 32 vCPUs (Intel Xeon).", "relaxations with a learned potential, and not DFT, 3 runs (88 atoms): 1 s each on one shared H100."]}